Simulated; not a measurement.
{"formula": "SbS2", "space_group": "C2/m", "property": "quasiparticle band gap", "method": {"name": "G₀W₀ from r²SCAN, without phonons or spin–orbit coupling, but for the values that name the coupling", "program": "dft", "known_error": "In our tests on 16 semiconductors with heavy atoms, none an oxide, G₀W₀ from r²SCAN missed the measured band gap by 0.2 eV on average without spin–orbit coupling, and by 0.13 with it."}, "notes": ["For the gap with spin–orbit coupling, each band edge is moved as the coupling moves it in r²SCAN.", "The DFT code gives the quasiparticle levels, and our own scripts extrapolate them in plane waves and k-points and interpolate them onto a denser mesh of k-points.", "Coordinates of k are in the reciprocal axes of the conventional cell."], "structure": {"cell": {"a": 13.69, "b": 3.926, "c": 5.507, "beta": 109.3}, "sites": [["Sb", "4i", 0.1413, 0, 0.2554], ["S", "4i", 0.2185, 0, 0.7258], ["S", "4i", 0.4944, 0, 0.6824]], "relaxed_in": "r²SCAN+rVV10", "starting_structure": "a calculated one from the Alexandria database"}, "values": {"band_gap_eV": 1.37, "gap_type": "direct", "valence_top_at": "near k = (0, 0.48, 0.5)", "conduction_bottom_at": "near k = (0, 0.48, 0.5)", "least_direct_gap_eV": 1.37, "numerical_error_eV": 0.06, "quasiparticle_weight_at_valence_top": 0.75, "quasiparticle_weight_at_conduction_bottom": 0.77, "gap_between_the_same_states_in_r²SCAN_eV": 0.93, "gap_between_the_same_states_with_bare_exchange_eV": 5.6, "band_gap_with_spin_orbit_eV": 1.36, "least_direct_gap_with_spin_orbit_eV": 1.36}, "ground_state": {"method": "r²SCAN+rVV10", "program": "dft", "energy_above_hull_meV_per_atom": 27, "band_gap_eV": 0.91, "band_gap_with_spin_orbit_eV": 0.9, "magnetic_order": "none"}, "notes_on_the_results": {"notes": ["G₀W₀ starts from r²SCAN without rVV10, whose gap on this structure is 0.93 eV.", "On 120 k-points, with the screening and the empty bands cut off at 100 eV, G₀W₀'s gap is an unconverged 1.32 eV. Extrapolating the mesh, from 48 and 120 points, changes that by −0.03 eV. Extrapolating the basis, by runs with harder PAW files and cutoffs of up to 260 eV on a coarser mesh, and by a remainder that is fitted to higher cutoffs in small cells, changes it by +0.08 eV. An edge lies between the mesh's points, where the correction is interpolated. The numerical error is about ±0.06 eV, mostly from the basis.", "Spin–orbit coupling changes r²SCAN's gap by under 0.02 eV.", "The remaining notes are on the crystal's structure and ground state.", "Another structure of this formula, one built by analogy with a form of BiS₂, in space group C2/m too but with its atoms arranged differently, lies 20 meV per atom below the crystal."]}, "run_times": {"this_property": ["G₀W₀@r²SCAN quasiparticle energies with their ground state, 4 runs (6 atoms): from 8 s (2×2×2 k-mesh, 344 bands, 100 eV screening cutoff) to 30 s (48 k-points, 344 bands, 100 eV screening cutoff) on 4 vCPUs (Intel Xeon), summing to 77 s.", "G₀W₀@r²SCAN quasiparticle energies with their ground state, 2 runs (6 atoms): 23 s (120 k-points, 344 bands, 100 eV screening cutoff) and 31 s (2×2×2 k-mesh, 1,363 bands, 260 eV screening cutoff) on 16 vCPUs (Intel Xeon).", "r²SCAN+rVV10 single point with band energies, 2 runs (6 atoms, 64 k-points): 6 s (bands at 5 k-points) and 9 s (bands at 47 k-points) on 4 vCPUs (Intel Xeon).", "r²SCAN single point, 2 runs (6 atoms): 7 s (64 k-points) and 15 s (315 k-points) on 4 vCPUs (AMD EPYC).", "r²SCAN single point with band energies, 3 runs (6 atoms, 64 k-points): from 7 s (bands at 10 k-points) to 14 s (bands at 113 k-points) on 4 vCPUs (AMD EPYC), summing to 28 s.", "r²SCAN+SOC single point with band energies (6 atoms, 64 k-points, with a search for the band edges over many further k-points): 12 s on 16 vCPUs (Intel Xeon).", "r²SCAN single point with band energies (6 atoms, 64 k-points, bands at 5 k-points): 6 s on 4 vCPUs (Intel Xeon).", "Together these used 27 vCPU-minutes."]}}